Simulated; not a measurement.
{"formula": "RuP4", "space_group": "P-1", "property": "the gap, split-off energies, and Rashba and valley splittings of an insulator", "method": {"name": "a study of the band edges with spin–orbit coupling, starting from the crystal as relaxed in r²SCAN", "program": "dft", "settings": {"functional": "r2SCAN"}, "run_in": "r²SCAN with spin–orbit coupling", "as_run": ["The DFT code calculated the crystal again in r²SCAN with spin–orbit coupling, self-consistently and with no atom moved."], "in_general": "The DFT code finds the band edges self-consistently with spin–orbit coupling, on the ground state's structure. A Rashba or other linear coefficient is half the slope at which the spins' branches part, from where time reversal joins them. In r²SCAN, split-off energies lie typically 5% under the measurements in Carrier and Wei (arXiv:cond-mat/0403409). One giant Rashba splitting matches Sakano's photoemission (arXiv:1205.3005). The gaps are too narrow. The DFT code gives the levels and spins. Our own scripts take their differences and slopes, and take the crystal field out of a split-off energy by Hopfield's model."}, "notes": ["The DFT code calculated the crystal again in r²SCAN with spin–orbit coupling, self-consistently and with no atom moved.", "The crystal has an inversion, which with time reversal keeps every level twofold, so no band's spins are split."], "values": {"band_gap_with_spin–orbit_coupling_in_r²SCAN_in_eV": 1.31, "split-off_energy_of_the_valence_edge_in_r²SCAN_in_eV": null, "spin_splitting_at_the_valence_edge_in_r²SCAN_in_meV": 0, "linear_coefficient_of_the_valence_edge's_spin_splitting_in_r²SCAN_in_eV_Å": 0, "share_of_Rashba's_pattern_in_the_valence_edge's_spins_in_r²SCAN_in_%": 0, "share_of_the_valence_edge's_spins_on_one_axis_in_r²SCAN_in_%": null, "overall_share_of_the_valence_edge's_spins_on_one_axis_in_r²SCAN_in_%": null, "split-off_energy_of_the_conduction_edge_in_r²SCAN_in_eV": null, "spin_splitting_at_the_conduction_edge_in_r²SCAN_in_meV": 0, "linear_coefficient_of_the_conduction_edge's_spin_splitting_in_r²SCAN_in_eV_Å": 0, "share_of_Rashba's_pattern_in_the_conduction_edge's_spins_in_r²SCAN_in_%": 0, "share_of_the_conduction_edge's_spins_on_one_axis_in_r²SCAN_in_%": null, "overall_share_of_the_conduction_edge's_spins_on_one_axis_in_r²SCAN_in_%": null, "valley_splitting_of_the_valence_edge_in_r²SCAN_in_meV": 0}, "structure": {"cell": {"a": 4.732, "b": 7.17, "c": 7.548, "alpha": 111.1, "beta": 90.37, "gamma": 100.52}, "sites": [["Ru", "1a", 0, 0, 0], ["Ru", "2i", 0.0587, 0.6265, 0.3291], ["P", "2i", 0.1787, 0.1616, 0.7849], ["P", "2i", 0.2059, 0.7042, 0.8759], ["P", "2i", 0.273, 0.4272, 0.4508], ["P", "2i", 0.3409, 0.914, 0.5625], ["P", "2i", 0.3912, 0.1691, 0.2316], ["P", "2i", 0.4016, 0.6317, 0.0993]], "relaxed_in": "r²SCAN", "starting_structure": "a measured one from the Crystallography Open Database"}, "notes_on_the_results": {"notes": ["Band gap with the coupling: 1.31 eV, indirect, from a point near k = (−0.24, 0.37, 0.23) to a point near k = (−0.19, 0.08, 0.35), against 1.31 eV without it. Here k is in the reciprocal axes of the conventional cell.", "Without the coupling, neither edge is a threefold level that lies clear of the other bands, so no split-off energy is given."]}, "run_times": {"this_calculation": ["r²SCAN+SOC single point with band energies (15 atoms, 45 k-points, with a search for the band edges over many further k-points): 13 s on 16 vCPUs (AMD EPYC)."]}}